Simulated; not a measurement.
{"formula": "SrCuBiAs", "space_group": "P4/nmm", "property": "optical response and colour of a metal", "method": {"name": "r²SCAN+rVV10", "program": "dft", "known_error": "In our tests on 21 metals, its reflectance near 633 nm missed the measured one by 4 percentage points in the median, but by 19 to 28 in copper, TiN and AuAl₂, and in an earlier test by 38 in VN."}, "notes": ["The spectrum is that of independent particles, without local fields or spin–orbit coupling. The free electrons' damping isn't calculated, but taken as 0.1 eV. The transitions between bands are smeared by 0.1 eV, and their lifetimes, which would smooth peaks and dips, are left out.", "r²SCAN+rVV10 puts the filled d bands of Cu too high, so any transitions from them begin too low, in a true metal by some tenths of an eV.", "The lowest plasmon is taken as the first energy at which ε₁ rises through zero with an ε₂ under 2, or under 5 if that zero is sharp. The strongest peak of energy loss can lie far higher."], "values": {"unscreened_plasma_energy_of_free_electrons_eV": 5.64, "least_unscreened_plasma_energy_over_polarisations_eV": 1.51, "polarisation_of_plasmon_and_onset": "across c", "lowest_plasmon_eV": 2.58, "interband_onset_eV": null, "width_of_clear_window_above_plasmon_eV": 0.0, "reflectance_percent": {"450 nm": 24, "550 nm": 48, "633 nm": 64, "650 nm": 65}, "permittivity_at_633_nm": {"ε1": -2.4, "ε2": 2.2}, "dip_in_reflectance": {"wavelength_nm": 470, "reflectance_percent": 21}, "interband_ε2": {"0.5 eV": 46, "0.75 eV": 17, "1 eV": 7.3, "1.25 eV": 2.6, "1.5 eV": 1.4, "2 eV": 2.0, "3 eV": 6.4, "5 eV": 8.6}, "plasmonic_quality_−ε1/ε2_at_633_nm": 1.1, "colour_CIELAB": {"L*": 75, "a*": 6, "b*": 30, "C*": 31}, "sunlight_absorbed_by_an_opaque_piece_percent": 40, "daylight_through_a_10_nm_film_percent": 58, "width_of_hyperbolic_range_eV": 0.99, "absorption_of_a_small_sphere_in_water_um2_per_um3": {"400 to 700 nm": 26, "700 to 1350 nm": 3.7}, "mean_interband_ε2_from_800_to_2500_nm": 11}, "structure": {"origin_choice": 2, "cell": {"a": 4.325, "c": 10.639}, "sites": [["Sr", "2c", 0.25, 0.25, 0.226], ["Cu", "2a", 0.75, 0.25, 0], ["Bi", "2b", 0.75, 0.25, 0.5], ["As", "2c", 0.25, 0.25, 0.8816]], "relaxed_in": "r²SCAN+rVV10", "starting_structure": "a calculated one from the Alexandria database"}, "ground_state": {"method": "r²SCAN+rVV10", "program": "dft", "energy_above_hull_meV_per_atom": 94, "magnetic_order": "none"}, "notes_on_the_results": {"notes": ["A reflectance is a flat surface's at normal incidence, and the colour is that of its mirror reflection in daylight. They and ε are means over polarisations. The film is free-standing, and the sunlight is AM1.5G. The sphere is far smaller than the wavelength, and a value for a range is a mean over photon energy. The dip is the lowest clear local minimum from 390 to 750 nm, and its place is only rough.", "The crystal is so anisotropic that the film is calculated from the whole tensor of ε, and not from its mean. The film's value is the daylight that passes through flat grains which are much wider than the wavelength, averaged over all their orientations, for unpolarised light that falls face on. A single crystal 10 nm thick would pass 49 to 67%, depending on its orientation. A film whose grains are far smaller than its thickness would pass 58%, by Bruggeman's effective medium. We haven't tested either model of the grains against a measured film, and grains of a size between them can give a value outside both.", "The free electrons' plasma energy is 5.64 eV (6.8 across c and 1.5 along c). The plasmon is given for light polarised across c, where the crystal conducts best. With the transitions between bands, the lowest plasmon lies at 2.58 eV, where that polarisation's ε₁ rises through zero and ε₂, with the free electrons' part, is 2.8. With such a loss a zero counts only if its width is under a fifth of its energy, and this one's width is 0.31 eV. By axis, the lowest plasmons are: 2.58 eV across c and none under 8 eV (a zero at 0.41 eV is too damped) along c.", "Up to 8 eV, the mean ε₂ of the transitions between bands has local peaks of 11 at 3.4 eV and 5.9 at 6.5 eV. For light polarised across c, the ε₂ of the transitions between bands is already over 1 at 0.3 eV, the lowest energy that is looked at, so no onset is given. It is over 1 at the plasmon, so no clear window, in which it would stay under 1, opens there.", "At 633 nm, by axis, ε is −8.1 + 2.6i across c and 9.0 + 1.4i along c. Depending on the polarisation, it reflects 83% across c and 25% along c, a contrast of 57 points by the unrounded values.", "Between 0.5 and 5 eV, a small sphere of it in water absorbs with its most prominent peak at 2.27 eV, where its cross-section for each volume is 52 μm² per μm³ and ε is −3.6 + 3.2i for the polarisation that absorbs most. By 5 eV that cross-section has risen further, to 63. The sphere's plasmon needs ε₁ near −3.5 and a small ε₂.", "From 1.31 eV to 2.30 eV the crystal is hyperbolic: ε₁ is negative for one polarisation and positive for another, and in both larger in size than ε₂. The loss matters least at 1.67 eV, where ε is −15 + 2.4i across c and 6.1 + 0.94i along c. Its lower end is set by the positive ε₁, and just beyond it ε is 1.6 + 1.9i along c. Its upper end is set by the negative ε₁, and just beyond it ε is −3.2 + 3.3i across c."]}, "run_times": {"this_property": ["r²SCAN+rVV10 single point with independent-particle optics (8 atoms, 294 k-points, 147-point k-mesh for the optics, 126 bands, k·p interpolation between the k-points): 94 s on 4 vCPUs (Intel Xeon)."]}}